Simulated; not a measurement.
{"series": "Permittivity and gap: perovskite AZrO₃ with 2 Ta for Zr and 1 A vacancy in 8 formula units, in the lowest arrangement found, stress-free", "what_changes": "A", "about": "These values are gathered from the members' own records, and the series may have further members that aren't given here. A pair of members is compared in the methods that have both. The methods disagree on it if two put it in opposite orders, each by more than any stated margin, and it's otherwise too close to tell if one is within that margin. Signs are counted likewise. A percentage is null where the mean size is within the margin. Agreement between methods doesn't show that they're right.", "quantities": [{"quantity": "1000 over the mean static permittivity", "methods_and_checks": ["DFT in VASP at 0 K, in small ordered cells, from structures that the learned potential PET-MAD proposed. Each functional has its own relaxations. A ferroelectric cell's permittivity is that of one frozen domain. So a dopant or strain that makes it more polar can lower it here, and yet raise it at room temperature, by bringing the Curie point nearer. No such permittivity has a check against measurements. Of the checks against measurements that bear on such cells, r²SCAN+rVV10 passed 2 and missed 1, as the members' records say. It missed the check of changes with doping and alloying. A doped cell is one arrangement in one shape of cell, either of which can decide the sign of a change."], "members": [{"member": "Ba", "r²SCAN+rVV10": 18.9, "PBEsol": 15.0, "LDA": 16.8}, {"member": "Sr", "note": "By formal charges, its ions' shifts give a polarisation in µC/cm² of 3.7 in r²SCAN+rVV10, 4.3 in PBEsol and 4.6 in the LDA. Its own record lists a doubt.", "r²SCAN+rVV10": 24.0, "PBEsol": 21.8, "LDA": 25.8}], "agreement": {"margin": 0.4, "all methods": {"on_each_member's_sign": {"agree": 2, "disagree": 0}, "on_each_pair's_order": {"agree": 1, "disagree": 0}}, "PBEsol against r²SCAN+rVV10": {"on_each_member's_sign": {"agree": 2, "disagree": 0}, "on_each_pair's_order": {"agree": 1, "disagree": 0}, "mean_difference": -3.05, "mean_absolute_difference_as_percent_of_the_mean_size": 14.2, "mean_absolute_difference_in_changes_between_members_as_percent_of_their_mean_size": 33.3}, "LDA against r²SCAN+rVV10": {"on_each_member's_sign": {"agree": 2, "disagree": 0}, "on_each_pair's_order": {"agree": 1, "disagree": 0}, "mean_difference": -0.15, "mean_absolute_difference_as_percent_of_the_mean_size": 9.1, "mean_absolute_difference_in_changes_between_members_as_percent_of_their_mean_size": 76.5}}}, {"quantity": "the permittivity between fields of ±1 MV/cm along the most polarisable axis", "methods_and_checks": ["DFT in VASP at 0 K, in small ordered cells, from structures that the learned potential PET-MAD proposed. Each functional has its own relaxations. For such cells it has no check against measurements. A doped cell is one arrangement in one shape of cell, either of which can decide the sign of a change."], "members": [{"member": "Ba", "r²SCAN+rVV10": 52.1, "PBEsol": 65.0, "LDA": 58.6}, {"member": "Sr", "note": "Its own record lists a doubt.", "r²SCAN+rVV10": 42.4, "PBEsol": 47.0, "LDA": 39.8}], "agreement": {"margin": 1.6, "all methods": {"on_each_member's_sign": {"agree": 2, "disagree": 0}, "on_each_pair's_order": {"agree": 1, "disagree": 0}}, "PBEsol against r²SCAN+rVV10": {"on_each_member's_sign": {"agree": 2, "disagree": 0}, "on_each_pair's_order": {"agree": 1, "disagree": 0}, "mean_difference": 8.75, "mean_absolute_difference_as_percent_of_the_mean_size": 18.5, "mean_absolute_difference_in_changes_between_members_as_percent_of_their_mean_size": 85.6}, "LDA against r²SCAN+rVV10": {"on_each_member's_sign": {"agree": 2, "disagree": 0}, "on_each_pair's_order": {"agree": 1, "disagree": 0}, "mean_difference": 1.95, "mean_absolute_difference_as_percent_of_the_mean_size": 9.6, "mean_absolute_difference_in_changes_between_members_as_percent_of_their_mean_size": 93.8}}}, {"quantity": "the gap, in eV", "methods_and_checks": ["DFT in VASP at 0 K, in small ordered cells, from structures that the learned potential PET-MAD proposed. Each functional has its own relaxations, but for the hybrids and any G₀W₀, which are on the r²SCAN+rVV10 structures. Of the checks against measurements that bear on such cells, HSE06 passed 1 and missed none, as the members' records say. A doped cell is one arrangement in one shape of cell, either of which can decide the sign of a change."], "members": [{"member": "Ba", "r²SCAN+rVV10": 3.5, "PBEsol": 2.96, "LDA": 2.97, "HSE06": 4.5, "dielectric-dependent hybrid": 4.81}, {"member": "Sr", "note": "Its own record lists a doubt.", "r²SCAN+rVV10": 3.91, "PBEsol": 3.37, "LDA": 3.4, "HSE06": 4.95, "dielectric-dependent hybrid": 5.34}], "agreement": {"margin": 0.02, "all methods": {"on_each_member's_sign": {"agree": 2, "disagree": 0}, "on_each_pair's_order": {"agree": 1, "disagree": 0}}, "PBEsol against r²SCAN+rVV10": {"on_each_member's_sign": {"agree": 2, "disagree": 0}, "on_each_pair's_order": {"agree": 1, "disagree": 0}, "mean_difference": -0.54, "mean_absolute_difference_as_percent_of_the_mean_size": 14.6, "mean_absolute_difference_in_changes_between_members_as_percent_of_their_mean_size": 0.0}, "LDA against r²SCAN+rVV10": {"on_each_member's_sign": {"agree": 2, "disagree": 0}, "on_each_pair's_order": {"agree": 1, "disagree": 0}, "mean_difference": -0.52, "mean_absolute_difference_as_percent_of_the_mean_size": 14.0, "mean_absolute_difference_in_changes_between_members_as_percent_of_their_mean_size": 4.9}, "HSE06 against r²SCAN+rVV10": {"on_each_member's_sign": {"agree": 2, "disagree": 0}, "on_each_pair's_order": {"agree": 1, "disagree": 0}, "mean_difference": 1.02, "mean_absolute_difference_as_percent_of_the_mean_size": 27.5, "mean_absolute_difference_in_changes_between_members_as_percent_of_their_mean_size": 9.8}, "dielectric-dependent hybrid against r²SCAN+rVV10": {"on_each_member's_sign": {"agree": 2, "disagree": 0}, "on_each_pair's_order": {"agree": 1, "disagree": 0}, "mean_difference": 1.37, "mean_absolute_difference_as_percent_of_the_mean_size": 37.0, "mean_absolute_difference_in_changes_between_members_as_percent_of_their_mean_size": 29.3}}}]}